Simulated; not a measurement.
{"formula": "V2IrSi", "space_group": "Immm", "property": "electric field gradients and quadrupole couplings", "method": {"name": "r²SCAN", "program": "dft", "known_error": "These runs use's own PAW data, which differ from the ground state's."}, "notes": ["The gradients are for atoms at rest. Vzz is the tensor's principal value of largest size. A coupling is the size of eQVzz/h, for the isotope's tabulated quadrupole moment Q (Stone, IAEA, INDC(NDS)-0833, 2021).", "Spin–orbit coupling is left out, which can move the gradients at and beside Ir. In our tests it moved some heavy elements' by next to nothing, and Bi's in Bi₂Se₃ by over half."], "caution": "Some of these results are doubtful; see the notes after them.", "values": {"sites": {"V": {"Vzz_1e21_V_per_m2": -3.39, "asymmetry": 0.9, "isotope": "51V", "quadrupole_coupling_size_MHz": 4.27, "highest_NQR_line_MHz": 0.834}, "Ir": {"Vzz_1e21_V_per_m2": 36.4, "asymmetry": 0.26, "Vzz_axis": "along a", "isotope": "191Ir", "quadrupole_coupling_size_MHz": 719, "highest_NQR_line_MHz": 363}, "Si": {"Vzz_1e21_V_per_m2": 1.75, "asymmetry": 0.98}}}, "structure": {"cell": {"a": 3.013, "b": 4.006, "c": 8.508}, "sites": [["V", "4i", 0, 0, 0.2523], ["Ir", "2b", 0, 0.5, 0.5], ["Si", "2d", 0.5, 0, 0.5]], "relaxed_in": "r²SCAN", "starting_structure": "a calculated one from the Alexandria database"}, "ground_state": {"method": "r²SCAN", "program": "dft", "energy_above_hull_meV_per_atom": 100, "magnetic_order": "none"}, "notes_on_the_results": {"notes": ["By Löwdin's projections in the DFT code, Ir's d orbitals hold 8.01 electrons, and dxy + dx²−y² − (dxz + dyz)/2 − dz² is +0.07, with z along the axis of Vzz. These counts move charge from anions to cations, so they compare only between sites with like neighbours, and to about 0.03 electron. A positive imbalance makes Vzz more positive, but uneven p orbitals, which aren't counted, often outweigh it.", "The gradient at Ir is less sure than the known error says.", "At V and Si, a coarser mesh of k-points may change the gradient by up to a quarter, or by 0.04 × 10²¹ V/m² where it is small.", "Where the asymmetry is near 1, Vzz's sign and axis say little."]}, "run_times": {"this_property": ["r²SCAN single point with electric field gradients (4 atoms, 19,773 k-points): 3.5 min on 4 vCPUs (Intel Xeon).", "r²SCAN single point with electric field gradients on a coarser k-mesh as a check (4 atoms, 8,192 k-points): 1.9 min on 4 vCPUs (Intel Xeon).", "r²SCAN single point (4 atoms, 4,320 k-points): 28 s on 4 vCPUs (AMD EPYC).", "Together these used 24 vCPU-minutes."]}}